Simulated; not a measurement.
{"formula": "V2RuB2", "space_group": "Cmmm", "property": "orbital make-up of the electronic states", "method": {"name": "r²SCAN, with Löwdin's projections of the states", "program": "our DFT code", "known_error": "In our tests on 61 crystals, our DFT code and VASP agreed within 0.05 eV on a centre and 1 point on a share nine times in ten, but another choice of orbitals often changes a share by 10 to 60% of itself, and typically moves a centre by 0.1 eV, or by 0.3 for an early metal's d and 0.7 for a metal's p."}, "notes": ["Our DFT code projects the states on free atoms' orbitals, made orthogonal by Löwdin's method, and our own script averages over energy, so counts and shares are approximate.", "A shell's centre is the mean energy of the middle 80% of its filled states, over all its element's atoms, and its marks are the means around their 10% and 90% points. Its count includes its share of the bonds, so a formally empty shell has one too.", "Energies are from the Fermi level, and states are counted down to −12 eV, or −17 for V 3d and B 2p. A shell may have gaps between its marks, so its centre is a mean and needn't be a level. Weight in a distant band can pull a mark far out, and the centre too.", "Densities of states are of both spins, and are converged to about 5%, except beside narrow peaks and in dips. Those at the Fermi level are averaged over about 0.1 eV, so beside a steep edge they take in its tail.", "The rest of the states lies in shells that aren't named, such as most elements' outer s, or in no orbital, as between the atoms. Most metals' empty p shells aren't projected on, so their neighbours' counts and shares take in part of that weight."], "structure": {"cell": {"a": 2.957, "b": 11.136, "c": 3.011}, "sites": [["V", "4i", 0, 0.1449, 0], ["Ru", "2c", 0.5, 0, 0.5], ["B", "4j", 0, 0.2932, 0.5]], "relaxed_in": "r²SCAN", "starting_structure": "a calculated one, made by putting other elements into a structure from the Materials Project or the Crystallography Open Database and relaxing it with the learned potential PET-OMat"}, "values": {"filled_shells": {"V 3d": {"electrons_per_atom": 3.9, "centre_eV": -2.85, "lower_mark_eV": -6.3, "upper_mark_eV": -0.4}, "Ru 4d": {"electrons_per_atom": 7.2, "centre_eV": -3.32, "lower_mark_eV": -5.2, "upper_mark_eV": -1.3}, "B 2p": {"electrons_per_atom": 2.6, "centre_eV": -5.07, "lower_mark_eV": -9.3, "upper_mark_eV": -2.3}}, "states_at_the_fermi_level_per_eV_per_atom": 0.61, "mean_states_per_eV_per_atom_in_ranges_from_the_fermi_level": {"−1.5 to 0 eV": 0.42, "−0.3 to 0 eV": 0.63, "0 to 0.3 eV": 0.59, "0 to 1.5 eV": 0.87}, "shares_at_the_fermi_level_percent": {"V 3d": 71, "Ru 4d": 23, "B 2p": 5, "the rest": 2}, "states_at_the_fermi_level_per_eV_per_atom_of_its_element": {"V 3d": 1.08, "Ru 4d": 0.69, "B 2p": 0.069}}, "ground_state": {"method": "r²SCAN", "program": "our DFT code", "energy_above_hull_meV_per_atom": 12, "magnetic_order": "none"}, "notes_on_the_results": {"notes": ["Within 1.5 eV of the Fermi level the density of states, per eV and atom and averaged over about 0.1 eV, is highest (1.41) at +1.10 eV. Within 1.5 eV of the Fermi level it is lowest (0.25) at −0.75 eV."]}, "run_times": {"this_property": ["Our DFT code, r²SCAN single point with density of states (5 atoms, 12×12×12 k-mesh, 11,638-point k-mesh for the density of states): 17 s on 16 vCPUs (AMD EPYC)."]}}